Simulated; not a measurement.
{"formula": "CsK2MoS4", "space_group": "Fmm2", "property": "magnetic ordering temperature, exchange couplings and magnons", "method": {"name": "r²SCAN+rVV10 fit to collinear orders' energies, with a classical Monte Carlo", "program": "The DFT code and UppASD 6.0.2", "known_error": "On insulators in our tests, it came within a quarter of the measured ordering temperature for 8 of 17, and was mostly too high."}, "notes": ["These values belong to the calculated collinear order, which may well not be the real one, and another order would have others.", "The couplings are from the energies of collinear orders, with the relaxed crystal held. 14 runs were made, in cells of up to 32 atoms. The k-meshes have 18 to 48 points. The order's distortion, which is averaged out of the structure, is left out of these runs too. It lowers the calculated order, so the model can understate that order's stability and its ordering temperature.", "The Curie–Weiss temperature is much rougher than an ordering temperature, and can have the wrong sign where couplings compete.", "With the same couplings, quantum spins S would have mean-field and Curie–Weiss temperatures (S + 1)/S times as large as these classical ones.", "The remaining notes are on the crystal's structure and ground state.", "r²SCAN+rVV10 can choose the wrong magnetic order, or give one to a crystal that really has none."], "caution": "Some of these results are doubtful; see the notes after them.", "structure": {"cell": {"a": 9.982, "b": 11.701, "c": 8.349}, "sites": [["Cs", "4a", 0, 0, 0], ["K", "8b", 0.25, 0.25, 0.1024], ["Mo", "4a", 0, 0, 0.4986], ["S", "8c", 0, 0.1659, 0.3586], ["S", "8d", 0.1782, 0, 0.6587]], "relaxed_in": "r²SCAN+rVV10", "starting_structure": "a calculated one from the Alexandria database"}, "values": {"neel_temperature_K": null}, "ground_state": {"method": "r²SCAN+rVV10", "program": "dft", "energy_above_hull_meV_per_atom": 42, "magnetic_order": "antiferromagnetic"}, "notes_on_the_results": {"notes": ["The fit is too poor for any of the figures below to be given as a value. Such a misfit comes from couplings of more than two spins, from orbitals that are filled differently in different orders, or from longer couplings than could be fitted.", "They are fitted to E = −Σ J e·e over pairs of unit vectors, so a positive J favours parallel spins. There are 4 couplings, out to 8.3 Å, which take in those of longer bonds. Of the couplings, 3 are too small to tell from none, and taken as none. The fit misses the energies by 5.7 meV per spin, where those energies span 19 meV per spin. The spins are Mo 1.0 μB, by the orders' net moments.", "The chief couplings in meV, each with the first atom's number of such neighbours and how their spins lie: Mo–Mo +3.10 (4 at 6.51 Å, 75% opposed).", "All of one atom's couplings add up to: Mo −6.21 meV. In such a sum each counts as positive where it favours this order. In the model, parallel spins lie 9.3 meV per spin below this order, with the structure held.", "Cooled in UppASD, the model ends in a spiral or canted state, 9.3 meV per spin below this order. In that state the Mo–Mo pairs at 6.51 Å that are opposed in this order have a mean cosine of +1.00. The gain is under twice what the fit misses its own energies by, so it doesn't show which state is really lower.", "In a classical Monte Carlo (UppASD) the cooled state orders at 21 K, against 48 K in mean field. That state isn't the collinear order that was calculated. In one direction its order has next to no stiffness, since its layers or chains are hardly coupled or since couplings cancel, and a lone layer or chain of such spins never quite orders. So the Monte Carlo's figure is only an estimate: the temperature at which the order spreads across the finite sample that was simulated, or across one of its layers. Whether and where the real crystal orders would depend on its anisotropy and on quantum fluctuations, which are left out. The Curie–Weiss temperature is +48 K for these classical spins.", "The remaining notes are on the crystal's structure and ground state.", "In its magnetic order, a distortion strains the crystal by up to 0.3% and shifts atoms by up to 0.07 Å, which is averaged out in the structure that is given.", "Calculated moments can open a gap as narrow as this crystal's in one that is really a metal, as r²SCAN's do in TaSe₂, though a real gap may also be wider."]}, "run_times": {"this_property": ["r²SCAN+rVV10 single point, 14 runs (spin-polarised): from 10 s (16 atoms, 48 k-points) to 1.7 min (32 atoms, 36 k-points) on 16 vCPUs (Intel Xeon), summing to 7.4 min.", "UppASD, classical Heisenberg Monte Carlo temperature scan with the model's ground state (4 spins and 8 couplings per cell, supercells of some thousands of spins): 3.2 min on 16 vCPUs (AMD EPYC).", "Together these used 2.8 vCPU-hours."]}}